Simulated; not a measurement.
{"formula": "Tl3VSe4", "space_group": "I-43m", "property": "point defect", "of": {"defect": "F on Se's site"}, "method": {"name": "HSE06 supercell at one k-point, with the atoms held where r²SCAN+rVV10 left them after a search in PBEsol, and corrected for its size", "program": "VASP 6.6.1, with our DFT code for the band gap and the permittivities, and pydefect 0.10.1 for the correction"}, "notes": ["Charges from +1 to −1 were calculated, in a supercell of 48 atoms whose images lie 10.9 Å apart. There, at one mean-value k-point, away from Γ, VASP relaxed twelve defect structures with PBEsol, and then, with r²SCAN+rVV10, the best at each charge that the defect held. A relaxation stops, often at its first step in the second functional, once it is predicted to gain under 4 meV more in the first or 8 meV in the second, and that gain is counted. One that runs out of steps may have up to 50 meV left. The size correction (after Kumagai and Oba) uses a static permittivity of 21.", "Each charge's spin was chosen at a k-point that splits degenerate levels, and in PBEsol unless another came close there, so a higher one may be the true one. Only the nearest neighbours are listed, so longer bonds may be left out.", "The remaining notes are on the crystal's structure and ground state.", "The gap in r²SCAN+rVV10 is typically 20 to 30% too narrow, by our tests."], "structure": {"cell": {"a": 7.729}, "sites": [["Tl", "6b", 0, 0.5, 0.5], ["V", "2a", 0, 0, 0], ["Se", "8c", 0.1703, 0.1703, 0.1703]], "relaxed_in": "r²SCAN+rVV10", "starting_structure": "a calculated one from the Materials Project"}, "values": {"host_band_gap_eV": 2.3, "stable_charges": [1, 0, -1], "transition_levels": [{"charges": "+1/0", "above_valence_band_eV": 1.18, "below_conduction_band_eV": 1.12}, {"charges": "0/-1", "above_valence_band_eV": 1.42, "below_conduction_band_eV": 0.88}]}, "ground_state": {"method": "r²SCAN+rVV10", "program": "our DFT code", "energy_above_hull_meV_per_atom": 0, "magnetic_order": "none"}, "notes_on_the_results": {"notes": ["VASP then ran HSE06 on three of the defect's structures and on the perfect cell, with the atoms held. Those are the states that were stable in r²SCAN or might become so, and the hybrid hasn't tested any other charge. The valence-band top is the perfect cell's highest level, moved by r²SCAN's step from its k-point to the true top, and the gap of 2.3 eV is HSE06's by our DFT code. These values leave out spin–orbit coupling, which narrows the ground state's gap by 0.02 eV.", "As the Fermi level rises through the gap, the defect's charge goes from +1 to 0, then −1. (+1/0) lies 1.18 eV above the valence-band top and 1.12 eV below the conduction-band bottom. (0/−1) lies 1.42 eV above the valence-band top and 0.88 eV below the conduction-band bottom.", "Counting from the valence-band top, the study from r²SCAN+rVV10's energies, in the same gap, has (+1/0) at 1.47 eV; (0/−1) at 1.58 eV.", "At a charge of +1, it has 1 V at 1.79 Å, where Se had 1 V at 2.28 Å, and lies 0.5 Å off the site. At a charge of 0, with one unpaired electron and 81% of the atoms' spin on one V, it has 1 V at 1.81 Å, where Se had 1 V at 2.28 Å, and lies 0.4 Å off the site. At a charge of −1, with two unpaired electrons and 82% of the atoms' spin on one V, it has 1 V at 1.85 Å, where Se had 1 V at 2.28 Å, and lies 0.3 Å off the site."], "on_the_method": {"known_error": "Twenty donors' levels were 0.13 eV from measured ones on average, but the eight deeper than 0.1 eV were 0.3 off and the worst 1.2."}}, "run_times": {"this_property": ["Our DFT code, r²SCAN single point, 2 runs (8 atoms): 6 s (4×4×4 k-mesh) and 10 s (6×6×6 k-mesh) on 4 vCPUs (AMD EPYC).", "Our DFT code, r²SCAN single point with band energies, 2 runs (8 atoms, 4×4×4 k-mesh): 10 s (bands at 19 k-points) and 11 s (bands at 7 k-points) on 4 vCPUs (AMD EPYC).", "Our DFT code, HSE06 single point (8 atoms, 4×4×4 k-mesh): 25 s on 16 vCPUs (Intel Xeon).", "Our DFT code, r²SCAN single point with band energies (8 atoms, 5×5×5 k-mesh, bands at 4 k-points): 14 s on 4 vCPUs (Intel Xeon).", "Our DFT code, r²SCAN DFPT Γ-point phonons, permittivity and Born charges with their ground state (8 atoms, 4×4×4 k-mesh, further k-points of its own for the field's response): 1.7 min on 4 vCPUs (Intel Xeon).", "pydefect, finite-size charge corrections, 13 runs: 1 to 2 s each on 4 vCPUs (AMD EPYC), summing to 18 s.", "Its runs, timed or not, include those on the perfect crystal, and the semilocal search for the defect's structures."]}}